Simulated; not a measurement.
{"formula": "Cu2Sb2Se5", "space_group": "C2/m", "property": "band gap", "method": {"name": "HSE06, without phonons or spin–orbit coupling", "program": "dft", "known_error": "In our tests HSE06 closed several narrow gaps, of up to 0.3 eV, and an optical one of 0.75 eV. A zero can also be false where the real crystal has a lower symmetry."}, "notes": ["The calculation keeps the crystal's symmetry, so it could miss a gap that needs orbitals or charges to order, or atoms to pair."], "structure": {"cell": {"a": 17.491, "b": 3.935, "c": 6.485, "beta": 98.25}, "sites": [["Cu", "4i", 0.1284, 0, 0.896], ["Sb", "4i", 0.4284, 0, 0.6652], ["Se", "2a", 0, 0, 0], ["Se", "4i", 0.1536, 0, 0.5474], ["Se", "4i", 0.3279, 0, 0.927]], "relaxed_in": "r²SCAN+rVV10", "starting_structure": "a calculated one from the Alexandria database"}, "values": {"band_gap_eV": 0.0, "band_gap_with_spin_orbit_eV": null}, "ground_state": {"method": "r²SCAN+rVV10", "program": "dft", "energy_above_hull_meV_per_atom": 77, "band_gap_eV": 0.0, "band_gap_with_spin_orbit_eV": 0.0, "magnetic_order": "none"}, "notes_on_the_results": {"notes": ["HSE06 with spin–orbit coupling wasn't run, since so plain a metal would have no gap with it either."]}, "run_times": {"this_property": ["HSE06 single point with band energies (9 atoms, 100 k-points, bands at 10 k-points): 51 s on 16 vCPUs (AMD EPYC).", "HSE06 single point (9 atoms, 100 k-points): 30 s on 16 vCPUs (AMD EPYC).", "Together these used 22 vCPU-minutes."]}}